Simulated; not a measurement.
{"series": "Fluorite oxides with 2 Ce on cation sites, in a cell of 32 formula units, as a (111) film at -3% strain", "what_changes": "the host", "about": "These values are gathered from the members' own records, and the series may have further members that aren't given here. A pair of members is compared in the methods that have both. The methods disagree on it if two put it in opposite orders, each by more than any stated margin, and it's otherwise too close to tell if one is within that margin. Signs are counted likewise. A percentage is null where the mean size is within the margin. Agreement between methods doesn't show that they're right.", "quantities": [{"quantity": "the tetragonal (P4₂/nmc) phase's energy over that of the polar phase in the film's named orientation, in meV per formula unit"}, {"quantity": "the best-oriented polar phase's energy over that of the polar phase in the film's named orientation, in meV per formula unit"}, {"quantity": "the polar phase's gap, in eV", "methods_and_checks": ["DFT, from structures that the learned potential PET-MAD proposed. Each semilocal functional has its own relaxations, and any other method is a single point on those of r²SCAN+rVV10. A film is a bulk cell, strained from its own composition's stress-free polar phase. The gap counts a defect's level. The nearest checks against measurements follow. The HSE06 gap, against a film of Hf0.5Zr0.5O2: 6% too high on 1 value (mark 10%). This met our marks."], "members": [{"member": "Hf0.5Zr0.5O2"}, {"member": "HfO2"}, {"member": "ZrO2"}], "agreement": {"margin": 0.03, "all methods": {"on_each_member's_sign": {"agree": 3, "disagree": 0}, "on_each_pair's_order": {"agree": 0, "disagree": 0, "too_close_to_tell": 3}}}}, {"quantity": "the barrier to uniform reversal by the tetragonal structure, in meV per formula unit"}, {"quantity": "the barrier to uniform reversal across the cation planes, in meV per formula unit"}, {"quantity": "the barrier on the lowest free path found, in meV per formula unit"}, {"quantity": "the polarisation that reverses by the tetragonal structure, in μC/cm²", "methods_and_checks": ["DFT, from structures that the learned potential PET-MAD proposed. Each semilocal functional has its own relaxations, and any other method is a single point on those of r²SCAN+rVV10. A film is a bulk cell, strained from its own composition's stress-free polar phase. The nearest checks against measurements follow, for r²SCAN+rVV10. The polarisation by the tetragonal route, against spontaneous ones inferred from Y-doped HfO2 films: 12% off on 3 values (mark 20%). This met our marks. That polarisation, against √3 times the remanent one of (111) HfO2 films with Ce, Y or Zr: 2.1 times as large on 5 values (mark 20%); the changes are 46% off; 2 of 2 go the right way. This missed our marks. A remanent value counts only the part of a film that is polar and switches."], "members": [{"member": "Hf0.5Zr0.5O2"}, {"member": "HfO2"}, {"member": "ZrO2"}], "agreement": {"margin": 0.3, "all methods": {"on_each_member's_sign": {"agree": 3, "disagree": 0}, "on_each_pair's_order": {"agree": 2, "disagree": 0, "too_close_to_tell": 1}}}}, {"quantity": "the polarisation that reverses across the cation planes, in μC/cm²", "methods_and_checks": ["DFT, from structures that the learned potential PET-MAD proposed. Each semilocal functional has its own relaxations, and any other method is a single point on those of r²SCAN+rVV10. A film is a bulk cell, strained from its own composition's stress-free polar phase. The nearest checks against measurements follow, for r²SCAN+rVV10. The polarisation by the tetragonal route, against spontaneous ones inferred from Y-doped HfO2 films: 12% off on 3 values (mark 20%). This met our marks. That polarisation, against √3 times the remanent one of (111) HfO2 films with Ce, Y or Zr: 2.1 times as large on 5 values (mark 20%); the changes are 46% off; 2 of 2 go the right way. This missed our marks. A remanent value counts only the part of a film that is polar and switches."], "members": [{"member": "Hf0.5Zr0.5O2"}, {"member": "HfO2"}, {"member": "ZrO2"}], "agreement": {"margin": 0.3, "all methods": {"on_each_member's_sign": {"agree": 3, "disagree": 0}, "on_each_pair's_order": {"agree": 2, "disagree": 0, "too_close_to_tell": 1}}}}]}